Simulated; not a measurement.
{"formula": "MgB4", "space_group": "Pnma", "property": "relaxed structure and ground state", "method": {"name": "PBEsol", "program": "dft", "in_general": "The crystal is relaxed with density functional theory in a plane-wave PAW code, using PBEsol, a GGA functional, with spin. DFT starts from a learned potential's guess (PET-MAD or PET-OMat) where that lies near the starting structure, and from the starting structure too where the guess goes far. A few collinear magnetic orders are tried wherever a moment survives, and the relaxation keeps the starting symmetry unless such an order lowers it. All this is at 0 K, for perfectly ordered crystals, without zero-point energy, spin–orbit coupling, a Hubbard U or long-range dispersion forces."}, "values": {"volume_Å3_per_atom": 8.83, "density_g_per_cm3": 2.54, "formation_energy_eV_per_atom": -0.139, "band_gap_eV": 0.34, "least_direct_gap_eV": 0.76, "magnetic_order": "none"}, "structure": {"cell": {"a": 5.436, "b": 4.38, "c": 7.418}, "sites": [["Mg", "4c", 0.0489, 0.25, 0.138], ["B", "4c", 0.0541, 0.25, 0.6463], ["B", "4c", 0.2221, 0.25, 0.8457], ["B", "8d", 0.1329, 0.0579, 0.4369]], "relaxed_in": "PBEsol", "starting_structure": "a measured one from the Crystallography Open Database", "before_relaxation": {"space_group": "Pnma", "cell": {"a": 5.464, "b": 4.428, "c": 7.472}, "sites": [["Mg", "4c", 0.051, 0.25, 0.136], ["B", "4c", 0.059, 0.25, 0.646], ["B", "4c", 0.225, 0.25, 0.843], ["B", "8d", 0.13, 0.058, 0.434]]}}, "measured": ["Measured at an unlisted temperature: a = 5.464 Å, b = 4.428 Å and c = 7.472 Å (Comptes Rendus Hebdomadaires des Seances de l'Academie des Sciences, Serie C, Sciences Chimiques 275, 41, 1972; COD 1511477). The relaxed volume is 2.3% smaller. In the measured cell, the relaxed fractional coordinates put every atom within 0.03 Å of its measured place."], "notes_on_the_results": {"notes": ["Relaxed MgB₄: space group Pnma, 20 atoms in the primitive cell, 8.83 Å³ per atom, 2.54 g/cm³", "Neighbours: Mg has 11 B at 2.36 to 2.77 Å [2 more B at 2.95 Å]. B1 has 6 B at 1.74 to 1.82 Å and 2 Mg at 2.77 Å. B2 has 4 B (2 at 1.70, 1 at 1.74 and 1 at 1.81 Å) and 3 Mg (1 at 2.36 and 2 at 2.64 Å). B3 has 5 B at 1.68 to 1.82 Å and 3 Mg (1 at 2.41, 1 at 2.48 and 1 at 2.65 Å). The shortest Mg–Mg distance is 3.04 Å.", "Formation energy: −0.139 eV per atom, from hcp Mg (space group P6_3/mmc) and α-rhombohedral B (space group R-3m).", "Magnetism: no moments survive from a start with parallel spins.", "Band gap (PBEsol): 0.34 eV, indirect, from Γ to a point near k = (0.32, 0, 0.46). The least direct gap is 0.76 eV, at a point near k = (0, 0, 0.19). Here k is in the reciprocal axes of the conventional cell."]}, "run_times": {"this_calculation": ["PBEsol single point, 4 runs (20 atoms): from 4 s (72 k-points, light settings) to 16 s (224 k-points) on 4 vCPUs (AMD EPYC), summing to 30 s.", "PBEsol relaxation (20 atoms, 96 k-points, 9 steps): 18 s on 4 vCPUs (AMD EPYC).", "PBEsol single point with band energies (20 atoms, 120 k-points, bands at 151 k-points): 16 s on 16 vCPUs (Intel Xeon).", "PBEsol single point with band energies (20 atoms, 120 k-points, bands at 21 k-points): 6 s on 4 vCPUs (AMD EPYC).", "Together these used 7.9 vCPU-minutes."]}}